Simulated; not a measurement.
{"formula": "ErIrGa", "space_group": "Pnma", "property": "surface energy and work function", "of": {"face": "(0 0 1)", "termination": "Er, with Ir at 0.57 Å beneath it as cut"}, "method": {"name": "r²SCAN on a slab", "program": "our DFT code", "known_error": "In our r²SCAN tests, work functions were 0.2 eV too low on average and up to 0.7 (37 faces of 16 crystals), and five elements' mean surface energies within 21% of measurement; compounds' are untested."}, "notes": ["The surface stress is rough: in our test on one face of a metal, it went from 0.8 to 1.9 N/m with the mesh and the thickness.", "The cut breaks 20.9 Er–Ga (3.06 to 3.10 Å), 13.9 Er–Ir (2.98 Å), 7.0 Er–Er (3.51 Å) and 7.0 Ir–Ga (2.58 Å) bonds per nm², for the two new faces together.", "The slab is bare and stoichiometric. A learned potential (PET-OMat) chose its cut and starting positions, from which r²SCAN relaxed it. A reconstruction may have been missed, and no other thickness was tried.", "The values leave out spin–orbit coupling.", "The remaining notes are on the crystal's structure and ground state.", "Er is calculated as trivalent, with its 4f electrons held in the core, so their moment and levels are left out. Its PAW file is pslibrary's, regenerated with an added f projector that was set by agreement with VASP.", "The ground state's values with spin–orbit coupling are our DFT code's without it, plus the changes that VASP finds in r²SCAN, since our DFT code can't add it with our PAW files that hold 4f electrons in the core."], "structure": {"cell": {"a": 6.736, "b": 4.269, "c": 7.701}, "sites": [["Er", "4c", 0.0244, 0.25, 0.1867], ["Ir", "4c", 0.2683, 0.25, 0.887], ["Ga", "4c", 0.1544, 0.25, 0.5673]], "relaxed_in": "r²SCAN", "starting_structure": "a calculated one from the Materials Project", "slab": {"atoms": 24, "thickness_A": 15.4, "surface_cell": {"a": 4.27, "b": 6.74, "gamma": 90.0}}}, "values": {"surface_energy_J_per_m2": 1.65, "work_function_eV": 3.09, "tensile_surface_stress_averaged_over_directions_N_per_m": 1.0, "outer_atoms_move_out_from_slab_middle_A": {"Er": -0.12}}, "ground_state": {"method": "r²SCAN", "program": "our DFT code", "energy_above_hull_meV_per_atom": 0, "magnetic_order_without_4f_moments": "none"}, "run_times": {"this_property": ["The learned potential PET-OMat, first guess at the structure, which DFT may not use (12 atoms): 10 s on 4 vCPUs (AMD EPYC).", "The learned potential PET-OMat, screening and relaxations of candidate slabs, 4 runs (at most 112 atoms): from 49 s (1 face) to 2.8 min (13 faces) on 16 vCPUs, summing to 5.5 min.", "Our DFT code, r²SCAN relaxation in a fixed cell, 3 runs (cell with vacuum): from 33 s (24 atoms, 45 k-points, 5 steps) to 3.6 min (36 atoms, 36 k-points, 10 steps) on 16 vCPUs (Intel Xeon), summing to 5.0 min.", "Our DFT code, r²SCAN single point, 4 runs: from 28 s (12 atoms, 1,053 k-points) to 83 s (36 atoms, 78 k-points, cell with vacuum) on 16 vCPUs (Intel Xeon), summing to 3.8 min.", "Our DFT code, r²SCAN single point, 2 runs (12 atoms): 33 s (1,040 k-points) and 1.7 min (1,014 k-points) on 4 vCPUs.", "Together these used 4.0 vCPU-hours.", "These runs were for 3 cuts of its faces together."]}}